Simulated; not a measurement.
{"formula": "MgPu2O8", "space_group": "C2/m", "property": "effective masses", "method": {"name": "r²SCAN without spin–orbit coupling or phonons, as the bare bands' conductivity masses, averaged over each edge's carriers at 300 K", "program": "The DFT code and BoltzTraP2 26.3.1"}, "notes": ["A carrier's mass is the harmonic mean over directions.", "The distance to the next band is the least at one k-point, among the states within 0.1 eV of the edge.", "The moments are held in their order, which a real crystal may have lost at 300 K. Another order, even of nearly the same energy, can halve or double a heavy mass.", "Values are capped at 50 mₑ. A heavier mass is only rough, and the interpolation's noise can make it far too light.", "In reality an actinide's 5f bands are much changed by spin–orbit coupling and by correlation, which are left out, so the figures for any edge that is made of them are only a rough guide.", "The remaining notes are on the crystal's structure and ground state.", "A partly filled 5f shell has several states in r²SCAN, and a calculation can end in one that is up to 0.1 eV per atom above the lowest, with another gap and another ranking of the magnetic orders.", "r²SCAN puts the filled 5f levels of plutonium too high and the empty ones too low, so the real gap may be much wider than r²SCAN's, as it was by 1.5 to 2 eV in our tests of three dioxides.", "With spin–orbit coupling a gap in r²SCAN is usually too narrow, so it needn't be nearer the real one than the gap without.", "r²SCAN can choose the wrong magnetic order, or give one to a crystal that really has none."], "caution": "Some of these results are doubtful; see the notes after them.", "values": {"electron_mass_mₑ": 3.0, "electron_masses_by_direction_mₑ": {"at 12° from a": 2.7, "along b": 2.7, "at 12° from the normal to the ab plane": 3.8}, "electron_density_of_states_mass_mₑ": 2.6, "effective_density_of_conduction_states_at_300_K_per_cm3": 1e+20, "distance_to_the_next_conduction_band_of_its_spin_eV": 0.02, "hole_mass_mₑ": 9.1, "hole_masses_by_direction_mₑ": {"along b": 4.6, "along [101]": 10, "at 21° from c": "over 50"}, "hole_density_of_states_mass_mₑ": 9.7, "effective_density_of_valence_states_at_300_K_per_cm3": 7.6e+20, "distance_to_the_next_valence_band_of_its_spin_eV": 0.0}, "structure": {"cell": {"a": 9.124, "b": 6.538, "c": 4.799, "beta": 99.13}, "sites": [["Mg", "2a", 0, 0, 0], ["Pu", "4i", 0.3534, 0, 0.7332], ["O", "4i", 0.1525, 0, 0.7403], ["O", "4i", 0.4332, 0, 0.2302], ["O", "8j", 0.1396, 0.2197, 0.2453]], "relaxed_in": "r²SCAN", "starting_structure": "a calculated one from the Alexandria database"}, "ground_state": {"method": "r²SCAN", "program": "dft", "energy_above_hull_meV_per_atom": 129, "magnetic_order": "antiferromagnetic"}, "notes_on_the_results": {"notes": ["Holes: 4.64 mₑ along b, 10.2 along [101] and 69 at 21° from c, with a harmonic mean of 9.14. Their density-of-states mass, with all bands and valleys, is 9.72 mₑ. At the edge's own wavevector, the next band of its spin lies 0.10 eV lower. Among the states within 0.1 eV of the edge, that vertical distance falls to zero.", "The gap of these bands, 1.77 eV, is well under HSE06's, 3.07, so their edges may be other states than the real ones, or have other shapes.", "The magnetic cell is twice as large as the crystal's primitive cell. That folds the bands, so the next band can be the same one, brought from another wavevector.", "The remaining notes are on the crystal's structure and ground state.", "The ground state's moments on plutonium are the spins alone, without the orbital moments that spin–orbit coupling brings. The real moments on plutonium, and their order, may be quite different, or they may vanish."], "on_the_method": {"known_error": "We have no test on magnets or on bands as narrow as its holes', whose masses depend strongly on the functional, and whose real carriers often hop as small polarons."}}, "run_times": {"this_property": ["r²SCAN single point with band energies, 5 runs (22 atoms, 144 k-points, spin-polarised): from 64 s (bands at 63 k-points) to 2.4 min (bands at 320 k-points) on 16 vCPUs (Intel Xeon), summing to 8.9 min.", "BoltzTraP2, band interpolation and Boltzmann transport (22 atoms, 32 bands, 402 irreducible k-points): 13 s on 4 vCPUs (AMD EPYC).", "Together these used 2.4 vCPU-hours."]}}